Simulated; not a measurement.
{"material": "Sr(111) on Ti-ended Ti₂SnC(0001) (211 MAX structure)", "family": "metal films on ceramics with which they would react", "design": {"metal": "Sr(111)", "substrate": "Ti2SnC(0001):Ti"}, "interface": "Sr(111) on Ti-ended Ti₂SnC(0001) (211 MAX structure)", "metal_structure": "fcc", "model": "A clean film on a clean face, at 0 K. It is strained to a common cell with at least six of its atoms to a layer, and never to a smaller one or a multiple of that, even where the two lattices match, so it usually meets the face at many different sites. The work of adhesion is the work to part them, or twice the metal's surface energy if that is less. The contact angle follows from it by the Young–Dupré equation.", "method": "r²SCAN+rVV10 with PAW at 450 eV, in the DFT code. The learned potential PET-MAD searched for the face's reconstruction and the film's placing, and DFT relaxed the lowest that it found, with the ceramic's lower half held and the film's outer layers rigid. There is no dipole correction. Each material's crystal and surface energy, and an insulator's band edges, were calculated once beforehand, and aren't among this design's timed runs.", "check_against_measurements": {"summary": "This method failed its check. On 45 pairs that would react, changes in the work of adhesion were 1.3 J/m² from those of liquid drops, mostly read at second hand, where 0.45 was allowed and predicting none gives 0.94. Under half of the large changes had the right sign. The drops' works were divided by 0.78, for temperature. A real drop lies on the products of its reaction, while this film lies on the unreacted crystal. The angle was not scored, and the height and any barrier are unchecked.", "properties": {}}, "warnings": ["This face's ending names its highest atoms, or an ionic crystal's highest cation, which needn't make up its whole outer plane."], "work_of_adhesion_J_per_m2": 0.86, "work_to_part_J_per_m2": 1.9, "work_to_part_before_sides_relax_J_per_m2": 1.94, "work_to_part_by_PET_MAD_J_per_m2": 1.61, "given_back_as_sides_relax_J_per_m2": {"film": 0.02, "ceramic": 0.01}, "contact_angle_degrees": 0, "metal_surface_energy_J_per_m2": 0.43, "ceramic_surface_energy_mean_of_both_faces_J_per_m2": 2.21, "first_layer_above_highest_ceramic_atom_angstrom": 3.05, "first_layer_to_nearest_ceramic_atom": {"Sr–Ti": {"least_angstrom": 3.16, "mean_angstrom": 3.32, "film_atoms": 7, "film_atoms_near_the_least": 7, "near_means_within_angstrom": 0.35}, "Sr–C": {"least_angstrom": 4.18, "mean_angstrom": 4.33, "film_atoms": 7, "film_atoms_near_the_least": 6, "near_means_within_angstrom": 0.35}, "Sr–Sn": {"least_angstrom": 7.62, "mean_angstrom": 7.7, "film_atoms": 7, "film_atoms_near_the_least": 7, "near_means_within_angstrom": 0.35}}, "in_the_top_angstrom_of_a_cell_of_the_bare_face": "1 Ti", "area_angstrom2": 112.1, "film_principal_strains": [0.0028, 0.0028], "angle_as_laid_between_film_shortest_in_plane_bond_and_face_shortest_repeat_degrees": 5.2, "k_mesh": [3, 3, 1], "crystals": ["Ti₂SnC is indexed in P63/mmc, with a = 3.156 Å, c = 13.692 Å, as DFT relaxed it. It started from the Materials Project's entry mp-3871, which PET-MAD relaxed first."], "structure_relaxed_by_PET_MAD": {"cell_angstrom": [[-3.156, 10.933, 0.0], [-7.89, -8.2, 0.0], [0.0, 0.0, 36.303]], "elements": ["Ti", "Ti", "Ti", "Ti", "Ti", "Ti", "Ti", "Ti", "Ti", "Ti", "Ti", "Ti", "Ti", "C", "C", "C", "C", "C", "C", "C", "C", "C", "C", "C", "C", "C", "Ti", "Ti", "Ti", "Ti", "Ti", "Ti", "Ti", "Ti", "Ti", "Ti", "Ti", "Ti", "Ti", "Sn", "Sn", "Sn", "Sn", "Sn", "Sn", "Sn", "Sn", "Sn", "Sn", "Sn", "Sn", "Sn", "Ti", "Ti", "Ti", "Ti", "Ti", "Ti", "Ti", "Ti", "Ti", "Ti", "Ti", "Ti", "Ti", "C", "C", "C", "C", "C", "C", "C", "C", "C", "C", "C", "C", "C", "Ti", "Ti", "Ti", "Ti", "Ti", "Ti", "Ti", "Ti", "Ti", "Ti", "Ti", "Ti", "Ti", "Sn", "Sn", "Sn", "Sn", "Sn", "Sn", "Sn", "Sn", "Sn", "Sn", "Sn", "Sn", "Sn", "Sr", "Sr", "Sr", "Sr", "Sr", "Sr", "Sr", "Sr", "Sr", "Sr", "Sr", "Sr", "Sr", "Sr", "Sr", "Sr", "Sr", "Sr", "Sr", "Sr", "Sr", "Sr", "Sr", "Sr", "Sr", "Sr", "Sr", "Sr"], "positions_angstrom": [[-9.41, -1.795, 17.09], [-7.826, 0.883, 17.092], [-6.313, 3.634, 17.171], [-4.75, 6.391, 17.169], [-7.895, -4.479, 17.091], [-6.314, -1.817, 16.917], [-4.746, 0.852, 17.094], [-3.144, 3.658, 17.17], [-9.461, 3.673, 17.174], [-4.784, -4.508, 17.091], [-3.22, -1.856, 17.092], [-1.604, 0.912, 17.174], [-3.142, 9.098, 17.175], [-9.458, 0.017, 16.0], [-7.883, 2.744, 16.026], [-6.312, 5.464, 16.034], [-4.731, 8.197, 16.025], [-7.915, -2.729, 15.9], [-6.298, 0.027, 15.901], [-4.727, 2.74, 16.036], [-3.161, 5.475, 16.035], [-6.327, -5.462, 15.999], [-4.722, -2.751, 15.899], [-3.148, -0.009, 15.998], [-1.586, 2.739, 16.026], [-11.045, 2.737, 16.058], [-7.904, -0.886, 14.833], [-6.297, 1.871, 14.892], [-4.733, 4.561, 14.94], [-3.161, 7.289, 14.925], [-6.322, -3.663, 14.833], [-4.708, -0.902, 14.833], [-3.158, 1.836, 14.925], [-1.621, 4.551, 14.891], [-7.882, 4.558, 14.924], [-6.282, 7.262, 14.89], [-1.561, -0.914, 14.932], [-7.905, -6.382, 14.932], [-9.467, 1.845, 14.932], [-9.479, -1.826, 12.548], [-7.891, 0.93, 12.55], [-6.309, 3.654, 12.56], [-4.722, 6.368, 12.56], [-7.906, -4.572, 12.55], [-6.31, -1.826, 12.528], [-4.726, 0.92, 12.548], [-3.166, 3.636, 12.56], [-9.472, 3.644, 12.569], [-4.725, -4.57, 12.548], [-3.134, -1.834, 12.55], [-1.577, 0.902, 12.569], [-3.149, 9.11, 12.569], [-7.89, -0.911, 10.214], [-6.312, 1.822, 10.214], [-4.734, 4.556, 10.214], [-3.156, 7.289, 10.214], [-6.312, -3.644, 10.214], [-4.734, -0.911, 10.214], [-3.156, 1.822, 10.214], [-1.578, 4.556, 10.214], [-7.89, 4.556, 10.214], [-6.312, 7.289, 10.214], [-1.578, -0.911, 10.214], [-7.89, -6.378, 10.214], [-9.468, 1.822, 10.214], [-9.469, -0.0, 9.098], [-7.891, 2.733, 9.098], [-6.312, 5.467, 9.098], [-4.734, 8.2, 9.098], [-7.891, -2.733, 9.098], [-6.312, -0.0, 9.098], [-4.734, 2.733, 9.098], [-3.156, 5.467, 9.098], [-6.312, -5.467, 9.098], [-4.734, -2.733, 9.098], [-3.156, -0.0, 9.098], [-1.578, 2.733, 9.098], [-0.0, 0.0, 9.098], [-9.468, -1.822, 7.999], [-7.89, 0.911, 7.999], [-6.312, 3.644, 7.999], [-4.734, 6.378, 7.999], [-7.89, -4.556, 7.999], [-6.312, -1.822, 7.999], [-4.734, 0.911, 7.999], [-3.156, 3.644, 7.999], [-9.468, 3.644, 7.999], [-4.734, -4.556, 7.999], [-3.156, -1.822, 7.999], [-1.578, 0.911, 7.999], [-3.156, 9.111, 7.999], [-7.885, -0.914, 5.5], [-6.307, 1.819, 5.5], [-4.729, 4.552, 5.5], [-3.151, 7.286, 5.5], [-6.307, -3.648, 5.5], [-4.729, -0.914, 5.5], [-3.151, 1.819, 5.5], [-1.573, 4.552, 5.5], [-7.885, 4.552, 5.5], [-6.307, 7.286, 5.5], [-1.573, -0.914, 5.5], [-7.885, -6.381, 5.5], [-9.463, 1.819, 5.5], [-4.544, 2.141, 20.162], [-2.018, -1.354, 20.142], [-2.734, 5.975, 20.159], [-6.323, -1.818, 19.881], [-6.959, 5.619, 20.161], [-8.093, -5.749, 20.143], [-8.858, 1.701, 20.143], [-4.758, 4.607, 23.807], [-2.278, 1.097, 23.805], [-2.963, 8.508, 23.805], [-6.568, 0.69, 23.777], [-4.091, -2.804, 23.776], [-8.352, -3.204, 23.778], [-9.037, 4.209, 23.803], [-4.993, 7.09, 27.301], [-2.513, 3.576, 27.301], [-0.033, 0.062, 27.301], [-6.796, 3.185, 27.301], [-4.316, -0.329, 27.301], [-8.6, -0.719, 27.301], [-6.12, -4.234, 27.301], [-4.542, 2.144, 30.803], [-2.062, -1.37, 30.803], [-2.738, 6.049, 30.803], [-6.345, -1.761, 30.803], [-7.022, 5.658, 30.803], [-8.149, -5.665, 30.803], [-8.825, 1.754, 30.803]]}, "structure_relaxed_by_DFT": {"cell_angstrom": [[-3.156, 10.933, 0.0], [-7.89, -8.2, 0.0], [0.0, 0.0, 36.303]], "elements": ["Ti", "Ti", "Ti", "Ti", "Ti", "Ti", "Ti", "Ti", "Ti", "Ti", "Ti", "Ti", "Ti", "C", "C", "C", "C", "C", "C", "C", "C", "C", "C", "C", "C", "C", "Ti", "Ti", "Ti", "Ti", "Ti", "Ti", "Ti", "Ti", "Ti", "Ti", "Ti", "Ti", "Ti", "Sn", "Sn", "Sn", "Sn", "Sn", "Sn", "Sn", "Sn", "Sn", "Sn", "Sn", "Sn", "Sn", "Ti", "Ti", "Ti", "Ti", "Ti", "Ti", "Ti", "Ti", "Ti", "Ti", "Ti", "Ti", "Ti", "C", "C", "C", "C", "C", "C", "C", "C", "C", "C", "C", "C", "C", "Ti", "Ti", "Ti", "Ti", "Ti", "Ti", "Ti", "Ti", "Ti", "Ti", "Ti", "Ti", "Ti", "Sn", "Sn", "Sn", "Sn", "Sn", "Sn", "Sn", "Sn", "Sn", "Sn", "Sn", "Sn", "Sn", "Sr", "Sr", "Sr", "Sr", "Sr", "Sr", "Sr", "Sr", "Sr", "Sr", "Sr", "Sr", "Sr", "Sr", "Sr", "Sr", "Sr", "Sr", "Sr", "Sr", "Sr", "Sr", "Sr", "Sr", "Sr", "Sr", "Sr", "Sr"], "positions_angstrom": [[-9.428, -1.803, 17.04], [-7.863, 0.889, 17.039], [-6.321, 3.632, 17.091], [-4.744, 6.391, 17.089], [-7.885, -4.519, 17.035], [-6.312, -1.823, 16.978], [-4.737, 0.867, 17.043], [-3.14, 3.647, 17.091], [-9.476, 3.656, 17.081], [-4.772, -4.53, 17.038], [-3.189, -1.837, 17.037], [-1.583, 0.902, 17.081], [-3.146, 9.111, 17.083], [-9.467, 0.008, 15.968], [-7.892, 2.735, 15.99], [-6.316, 5.465, 16.006], [-4.732, 8.2, 15.988], [-7.895, -2.73, 15.932], [-6.308, 0.003, 15.935], [-4.731, 2.732, 16.01], [-3.157, 5.471, 16.007], [-6.32, -5.469, 15.965], [-4.734, -2.738, 15.932], [-3.151, -0.005, 15.967], [-1.58, 2.732, 15.989], [-11.047, 2.733, 15.986], [-7.897, -0.902, 14.819], [-6.305, 1.838, 14.853], [-4.734, 4.555, 14.884], [-3.162, 7.286, 14.866], [-6.316, -3.654, 14.817], [-4.724, -0.908, 14.819], [-3.156, 1.829, 14.866], [-1.596, 4.555, 14.851], [-7.886, 4.551, 14.865], [-6.303, 7.274, 14.85], [-1.573, -0.914, 14.86], [-7.897, -6.38, 14.859], [-9.468, 1.829, 14.861], [-9.474, -1.823, 12.523], [-7.89, 0.921, 12.523], [-6.31, 3.65, 12.531], [-4.73, 6.373, 12.531], [-7.899, -4.56, 12.522], [-6.312, -1.822, 12.512], [-4.732, 0.917, 12.523], [-3.162, 3.643, 12.531], [-9.47, 3.646, 12.53], [-4.731, -4.56, 12.522], [-3.148, -1.827, 12.522], [-1.58, 0.909, 12.53], [-3.154, 9.11, 12.53], [-7.89, -0.911, 10.214], [-6.312, 1.822, 10.214], [-4.734, 4.556, 10.214], [-3.156, 7.289, 10.214], [-6.312, -3.644, 10.214], [-4.734, -0.911, 10.214], [-3.156, 1.822, 10.214], [-1.578, 4.556, 10.214], [-7.89, 4.556, 10.214], [-6.312, 7.289, 10.214], [-1.578, -0.911, 10.214], [-7.89, -6.378, 10.214], [-9.468, 1.822, 10.214], [-9.469, 0.0, 9.098], [-7.891, 2.733, 9.098], [-6.312, 5.467, 9.098], [-4.734, 8.2, 9.098], [-7.891, -2.733, 9.098], [-6.312, 0.0, 9.098], [-4.734, 2.733, 9.098], [-3.156, 5.467, 9.098], [-6.312, -5.467, 9.098], [-4.734, -2.733, 9.098], [-3.156, 0.0, 9.098], [-1.578, 2.733, 9.098], [-0.0, 0.0, 9.098], [-9.468, -1.822, 7.999], [-7.89, 0.911, 7.999], [-6.312, 3.644, 7.999], [-4.734, 6.378, 7.999], [-7.89, -4.556, 7.999], [-6.312, -1.822, 7.999], [-4.734, 0.911, 7.999], [-3.156, 3.644, 7.999], [-9.468, 3.644, 7.999], [-4.734, -4.556, 7.999], [-3.156, -1.822, 7.999], [-1.578, 0.911, 7.999], [-3.156, 9.111, 7.999], [-7.885, -0.914, 5.5], [-6.307, 1.819, 5.5], [-4.729, 4.552, 5.5], [-3.151, 7.286, 5.5], [-6.307, -3.648, 5.5], [-4.729, -0.914, 5.5], [-3.151, 1.819, 5.5], [-1.573, 4.552, 5.5], [-7.885, 4.552, 5.5], [-6.307, 7.286, 5.5], [-1.573, -0.914, 5.5], [-7.885, -6.381, 5.5], [-9.463, 1.819, 5.5], [-4.553, 2.147, 20.148], [-2.04, -1.369, 20.14], [-2.739, 5.983, 20.147], [-6.334, -1.791, 20.136], [-6.962, 5.637, 20.148], [-8.116, -5.716, 20.139], [-8.834, 1.721, 20.139], [-4.757, 4.599, 23.798], [-2.276, 1.089, 23.787], [-2.957, 8.504, 23.786], [-6.564, 0.692, 23.789], [-4.082, -2.816, 23.79], [-8.362, -3.211, 23.79], [-9.038, 4.207, 23.786], [-4.985, 7.079, 27.318], [-2.505, 3.564, 27.318], [-0.025, 0.05, 27.318], [-6.789, 3.174, 27.318], [-4.309, -0.34, 27.318], [-8.592, -0.731, 27.318], [-6.112, -4.245, 27.318], [-4.534, 2.133, 30.82], [-2.054, -1.382, 30.82], [-2.731, 6.037, 30.82], [-6.338, -1.772, 30.82], [-7.014, 5.647, 30.82], [-8.141, -5.677, 30.82], [-8.818, 1.742, 30.82]]}, "work_of_adhesion_is_capped": "The calculated work to part is larger than the metal's own work of cohesion, so the work of adhesion is the latter. The work to part is the interface's, and a margin of under about 0.1 J/m² doesn't settle which would break first.", "notes_on_the_results": {"warnings": ["By PET-MAD's energies of known phases, these two would react, by 0.22 eV an atom. This is their contact before any new phase has grown."]}, "run_times": ["search of a film's placings with PET-MAD (132 atoms): 110 s on 16 vCPUs (AMD EPYC).", "r²SCAN+rVV10 relaxation of a slab, 5 runs (28 to 132 atoms): 30 to 1,002 s each on 16 vCPUs (Intel Xeon)."]}